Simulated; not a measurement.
{"formula": "La8Ir3PTe4", "space_group": "R-3m", "property": "electric field gradients and quadrupole couplings", "method": {"name": "r²SCAN+rVV10", "program": "dft", "known_error": "These runs use's own PAW data, which differ from the ground state's."}, "notes": ["The gradients are for atoms at rest. Vzz is the tensor's principal value of largest size. A coupling is the size of eQVzz/h, for the isotope's tabulated quadrupole moment Q (Stone, IAEA, INDC(NDS)-0833, 2021). A site's number counts its element's sites in the structure's order.", "Spin–orbit coupling is left out, which can move the gradients at and beside Ir and Te. In our tests it moved some heavy elements' by next to nothing, and Bi's in Bi₂Se₃ by over half."], "caution": "Some of these results are doubtful; see the notes after them.", "values": {"sites": {"La1": {"Vzz_1e21_V_per_m2": -4.77, "asymmetry": 0.0, "isotope": "139La", "quadrupole_coupling_size_MHz": 23.7, "highest_NQR_line_MHz": 5.09}, "La2": {"Vzz_1e21_V_per_m2": -4.85, "asymmetry": 0.77, "isotope": "139La", "quadrupole_coupling_size_MHz": 24.2, "highest_NQR_line_MHz": 4.85}, "Ir": {"Vzz_1e21_V_per_m2": -12.7, "asymmetry": 0.09, "Vzz_axis": "at 82° to its shortest bond (to La)", "isotope": "191Ir", "quadrupole_coupling_size_MHz": 251, "highest_NQR_line_MHz": 126}, "P": {"Vzz_1e21_V_per_m2": 0.84, "asymmetry": 0.0}, "Te1": {"Vzz_1e21_V_per_m2": 3.31, "asymmetry": 0.0}, "Te2": {"Vzz_1e21_V_per_m2": 5.95, "asymmetry": 0.83}}}, "structure": {"cell": {"a": 8.614, "c": 22.632}, "sites": [["La", "6c", 0, 0, 0.2378], ["La", "18h", 0.1629, 0.8371, 0.0969], ["Ir", "9d", 0.5, 0, 0.5], ["P", "3b", 0, 0, 0.5], ["Te", "3a", 0, 0, 0], ["Te", "9e", 0.5, 0, 0]], "relaxed_in": "r²SCAN+rVV10", "starting_structure": "a calculated one from the Alexandria database"}, "ground_state": {"method": "r²SCAN+rVV10", "program": "dft", "energy_above_hull_meV_per_atom": 31, "magnetic_order": "none"}, "notes_on_the_results": {"notes": ["Among the atoms of Ir, Vzz lies along 3 different directions.", "By Löwdin's projections in the DFT code, Ir's d orbitals hold 8.19 electrons, and dxy + dx²−y² − (dxz + dyz)/2 − dz² is −0.07, with z along the axis of Vzz. These counts move charge from anions to cations, so they compare only between sites with like neighbours, and to about 0.03 electron. A positive imbalance makes Vzz more positive, but uneven p orbitals, which aren't counted, often outweigh it.", "The gradient at Ir is less sure than the known error says.", "At La1, La2, P, Te1 and Te2, a coarser mesh of k-points may change the gradient by up to a quarter, or by 0.04 × 10²¹ V/m² where it is small.", "Where the asymmetry is near 1, Vzz's sign and axis say little."]}, "run_times": {"this_property": ["r²SCAN+rVV10 single point with electric field gradients (16 atoms, 432 k-points): 2.1 min on 4 vCPUs (Intel Xeon).", "r²SCAN+rVV10 single point with electric field gradients on a coarser k-mesh as a check (16 atoms, 6×6×6 k-mesh): 48 s on 4 vCPUs (Intel Xeon).", "r²SCAN+rVV10 single point (16 atoms, 448 k-points): 32 s on 16 vCPUs (AMD EPYC).", "Together these used 20 vCPU-minutes."]}}